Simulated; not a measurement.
{"formula": "Sc5Rh6Au", "space_group": "Immm", "property": "relaxed structure and formation energy", "method": {"name": "r²SCAN", "program": "dft", "known_error": "On alloys and other crystals with few anions or none in our tests, it missed measured formation enthalpies by 0.05 eV per atom and volumes by 1.5% on average. Its competing phases and elements may have used any of our builds. Put on one zero, their energies agreed within 0.13 meV per atom in nine of ten, but about one magnetic run in fifty ended in another state."}, "notes": ["A learned potential took the relaxation's first steps, and DFT finished it. No distortion of lower symmetry was looked for, except any that an order of spins or orbitals brings, so the crystal may be unstable against one.", "The values with spin–orbit coupling rest on a further run, with no atom moved. All the others leave it out.", "The hull is built from a list of measured and predicted phases of these elements, in the same method. Most of those were relaxed by a learned potential and then loosely by DFT, which in a few left the potential's cell as it was.", "In our tests the cohesive energies of 22 transition metals missed by 0.4 eV per atom on average, and a compound carries its elements' errors in proportion.", "The states at the Fermi level are averaged over about 0.1 eV.", "A label such as Sc1 counts that element's sites, in the structure's order.", "The formation energy is relative to hcp Sc (ferromagnetic in r²SCAN, unlike the real metal; the moments lower that metal by about 40 meV per Sc atom), fcc Rh and fcc Au.", "Our list of phases has no other structure of this formula, so none was compared."], "structure": {"cell": {"a": 4.458, "b": 6.526, "c": 13.378}, "sites": [["Sc", "2a", 0, 0, 0], ["Sc", "4i", 0, 0, 0.3502], ["Sc", "4j", 0.5, 0, 0.1736], ["Rh", "4h", 0, 0.272, 0.5], ["Rh", "8l", 0, 0.2419, 0.1694], ["Au", "2d", 0.5, 0, 0.5]], "relaxed_in": "r²SCAN", "before_relaxation": {"source": "a guess, made by putting other elements into another crystal's structure, and relaxing or resizing it with learned potentials", "space_group": "Immm", "cell": {"a": 4.486, "b": 6.454, "c": 13.38}, "sites": [["Sc", "2a", 0, 0, 0], ["Sc", "4i", 0, 0, 0.3435], ["Sc", "4j", 0.5, 0, 0.1705], ["Rh", "4h", 0, 0.264, 0.5], ["Rh", "8l", 0, 0.2449, 0.1682], ["Au", "2d", 0.5, 0, 0.5]]}}, "values": {"formation_energy_eV_per_atom": -0.949, "energy_above_hull_meV_per_atom": 0, "cohesive_energy_eV_per_atom": 5.63, "band_gap_eV": 0.0, "states_at_fermi_level_per_eV_per_atom": 0.33, "unenhanced_sommerfeld_coefficient_mJ_per_K2_per_mol_of_atoms": 0.77, "density_g_per_cm3": 8.87, "volume_Å3_per_atom": 16.22, "magnetic_order": "none", "formation_energy_with_spin_orbit_eV_per_atom": -0.949, "band_gap_with_spin_orbit_eV": 0.0, "states_at_fermi_level_with_spin_orbit_per_eV_per_atom": 0.34, "dimensions_of_bonding": 3, "is_polar": false, "nearest_neighbours_Å": {"Sc–Rh": 2.68, "Rh–Au": 2.82}, "neighbours": {"Sc1": "8 Rh (4 at 2.68 and 4 at 2.76 Å), 4 Sc at 3.22 Å and 2 Au at 3.26 Å", "Sc2": "8 Rh (2 at 2.68, 4 at 2.81 and 2 at 2.89 Å), 2 Au at 3.00 Å and 4 Sc (2 at 3.25 and 2 at 3.28 Å)", "Sc3": "8 Rh (2 at 2.69, 4 at 2.73 and 2 at 2.76 Å) and 6 Sc (2 at 3.22, 2 at 3.25 and 2 at 3.28 Å)", "Rh1": "6 Sc (4 at 2.68 and 2 at 2.76 Å), 2 Au at 2.85 Å and 5 Rh (1 at 2.98 and 4 at 3.18 Å)", "Rh2": "7 Sc at 2.69 to 2.89 Å, 1 Au at 2.82 Å and 5 Rh (2 at 3.10, 1 at 3.16 and 2 at 3.18 Å)", "Au": "8 Rh (4 at 2.82 and 4 at 2.85 Å) and 6 Sc (4 at 3.00 and 2 at 3.26 Å)"}, "lowest_mixture_of_other_formulas": [{"formula": "ScRh", "space_group": "Pm-3m", "share_of_atoms": 0.667, "formation_energy_eV_per_atom": -1.075, "structure_is_from": "the Materials Project"}, {"formula": "Sc2Rh3Au3", "space_group": "Pmmm", "share_of_atoms": 0.222, "formation_energy_eV_per_atom": -0.706, "structure_is_from": "Alexandria"}, {"formula": "ScRh3", "space_group": "Pm-3m", "share_of_atoms": 0.111, "formation_energy_eV_per_atom": -0.646, "structure_is_from": "the Materials Project"}], "energy_above_that_mixture_meV_per_atom": -4}, "notes_on_the_results": {"notes": ["The relaxed crystal is itself among the listed phases, one built by analogy with a form of Sc₅Rh₆Zn.", "No lower state came from starting with parallel spins."]}, "run_times": {"relaxation_and_ground_state": ["The learned potential PET-MAD, first guess at the structure, which DFT may not use (12 atoms): 15 s on 4 vCPUs (AMD EPYC).", "r²SCAN single point, 4 runs (12 atoms): from 13 s (160 k-points, light settings) to 23 s (160 k-points, spin-polarised, light settings) on 4 vCPUs (AMD EPYC), summing to 71 s.", "r²SCAN single point (12 atoms, 480 k-points): 12 s on 16 vCPUs (AMD EPYC).", "r²SCAN relaxation (12 atoms, 192 k-points, 5 steps): 11 s on 16 vCPUs (AMD EPYC).", "r²SCAN single point with band energies (12 atoms, 243 k-points, bands at 194 k-points): 13 s on 16 vCPUs (AMD EPYC).", "r²SCAN single point with density of states (12 atoms, 135 k-points, 1,080-point k-mesh for the density of states): 14 s on 16 vCPUs (AMD EPYC).", "r²SCAN+SOC single point with density of states (12 atoms, 135 k-points, 1,080-point k-mesh for the density of states): 37 s on 16 vCPUs (AMD EPYC).", "Together these used 29 vCPU-minutes."]}}